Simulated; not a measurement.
{"formula": "CoNi2", "space_group": "Immm", "property": "surface energy and work function", "of": {"face": "(0 1 1)", "termination": "Ni, with Co at 1.06 Å beneath it as cut"}, "method": {"name": "r²SCAN on a slab", "program": "dft", "known_error": "In our r²SCAN tests on four faces of Fe and Ni, work functions were 0.25 to 1.0 eV too low, and Fe's mean surface energy matched measurement; other magnets' are untested."}, "notes": ["The slab was started in the crystal's magnetic order, and no other was tried at the face.", "The surface stress is rough: in our test on one face of a metal, it went from 0.8 to 1.9 N/m with the mesh and the thickness.", "The moments are sizes, for each element's outermost atoms, however deep those lie. Each is within a sphere whose radius is about 0.4 of its atom's shortest bond, so a change in that bond at the face changes the value by that alone.", "The slab is bare and stoichiometric. A learned potential (PET-OMat) chose its cut and starting positions, from which r²SCAN relaxed it. A reconstruction may have been missed, and no other thickness was tried.", "The remaining notes are on the crystal's structure and ground state.", "r²SCAN puts the magnetic metals Cr, Fe and Co too low in energy beside many of their compounds, so one that has been made can seem unstable, most of all where that element is among its competing phases.", "r²SCAN can give a metal moments that are too large, or that the real one lacks, and can choose the wrong order."], "values": {"surface_energy_J_per_m2": 2.73, "work_function_eV": 4.78, "tensile_surface_stress_averaged_over_directions_N_per_m": 2.1, "outer_atoms_move_out_from_slab_middle_A": {"Ni": -0.1}, "moment_within_spheres_of_topmost_atoms_μB": {"Ni": 0.87, "Co": 2.08}, "their_moment_within_spheres_in_the_crystal_μB": {"Ni": 0.75, "Co": 2.03}}, "structure": {"cell": {"a": 2.444, "b": 3.525, "c": 7.354}, "sites": [["Co", "2a", 0, 0, 0], ["Ni", "4i", 0, 0, 0.334]], "relaxed_in": "r²SCAN", "starting_structure": "a calculated one from the Alexandria database", "slab": {"atoms": 12, "thickness_A": 12.7, "surface_cell": {"a": 2.44, "b": 4.26, "gamma": 73.3}}}, "ground_state": {"method": "r²SCAN", "program": "dft", "energy_above_hull_meV_per_atom": 6, "magnetic_order": "ferromagnetic"}, "notes_on_the_results": {"notes": ["The cut breaks 40.1 Co–Ni (2.47 Å) and 30.1 Ni–Ni (2.44 to 2.48 Å) bonds per nm², for the two new faces together.", "Another cut of this face gives 2.83 J/m²."]}, "run_times": {"this_property": ["The learned potential PET-OMat, first guess at the structure, which DFT may not use (3 atoms): 10 s on 4 vCPUs (Intel Xeon).", "The learned potential PET-OMat, screening and relaxations of candidate slabs, 4 runs (at most 96 atoms): from 15 s (1 face) to 60 s (13 faces) on 16 vCPUs (AMD EPYC), summing to 2.1 min.", "r²SCAN relaxation in a fixed cell, 2 runs (spin-polarised, cell with vacuum, 4 steps): 88 s (12 atoms, 165 k-points) and 4.5 min (18 atoms, 90 k-points) on 4 vCPUs.", "r²SCAN relaxation in a fixed cell, 2 runs (spin-polarised, cell with vacuum, 4 steps): 25 s (12 atoms, 135 k-points) and 68 s (24 atoms, 75 k-points) on 16 vCPUs.", "r²SCAN single point, 4 runs (spin-polarised): from 89 s (3 atoms, 6,279 k-points) to 3.2 min (12 atoms, 368 k-points, cell with vacuum) on 4 vCPUs, summing to 9.4 min.", "r²SCAN single point, 3 runs (spin-polarised): from 20 s (6 atoms, 3,381 k-points) to 3.1 min (24 atoms, 161 k-points, cell with vacuum) on 16 vCPUs, summing to 3.9 min.", "r²SCAN single point (3 atoms, 6,831 k-points, spin-polarised): 84 s on 4 vCPUs (Intel Xeon 6975P-C).", "Together these used 3.2 vCPU-hours.", "These runs were for 4 cuts of its faces together."]}}